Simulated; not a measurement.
{"formula": "Zr4Rh3Ir", "space_group": "I4/mmm", "property": "relaxed structure and formation energy", "method": {"name": "r²SCAN", "program": "dft", "known_error": "On alloys and other crystals with few anions or none in our tests, it missed measured formation enthalpies by 0.05 eV per atom and volumes by 1.5% on average. Its competing phases and elements may have used any of our builds. Put on one zero, their energies agreed within 0.13 meV per atom in nine of ten, but about one magnetic run in fifty ended in another state."}, "notes": ["The values with spin–orbit coupling rest on a further run, with no atom moved. All the others leave it out.", "The hull is built from a list of measured and predicted phases of these elements, in the same method. Most of those were relaxed by a learned potential and then loosely by DFT, which in a few left the potential's cell as it was.", "In our tests the cohesive energies of 22 transition metals missed by 0.4 eV per atom on average, and a compound carries its elements' errors in proportion.", "The states at the Fermi level are averaged over about 0.1 eV.", "A label such as Rh1 counts that element's sites, in the structure's order.", "The formation energy is relative to ω-Zr (lower in r²SCAN than its usual form), fcc Rh and fcc Ir.", "Our list of phases has no other structure of this formula, so none was compared."], "values": {"formation_energy_eV_per_atom": -0.825, "energy_above_hull_meV_per_atom": 84, "cohesive_energy_eV_per_atom": 6.6, "band_gap_eV": 0.0, "states_at_fermi_level_per_eV_per_atom": 0.83, "unenhanced_sommerfeld_coefficient_mJ_per_K2_per_mol_of_atoms": 1.96, "density_g_per_cm3": 10.13, "volume_Å3_per_atom": 17.74, "magnetic_order": "none", "formation_energy_with_spin_orbit_eV_per_atom": -0.822, "band_gap_with_spin_orbit_eV": 0.0, "states_at_fermi_level_with_spin_orbit_per_eV_per_atom": 0.83, "dimensions_of_bonding": 3, "is_polar": false, "nearest_neighbours_Å": {"Zr–Rh": 2.78, "Zr–Ir": 2.84}, "neighbours": {"Zr": "6 Rh (2 at 2.78, 2 at 2.84 and 2 at 2.92 Å), 2 Ir at 2.84 Å and 6 Zr (4 at 3.26, 1 at 3.32 and 1 at 3.34 Å)", "Rh1": "8 Zr at 2.84 Å, 2 Rh at 3.22 Å and 4 Ir at 3.26 Å", "Rh2": "8 Zr (4 at 2.78 and 4 at 2.92 Å) and 5 Rh (1 at 3.22 and 4 at 3.27 Å)", "Ir": "8 Zr at 2.84 Å and 4 Rh at 3.26 Å"}, "lowest_mixture_of_other_formulas": [{"formula": "ZrRh", "space_group": "Pnma", "share_of_atoms": 0.5, "formation_energy_eV_per_atom": -0.871, "structure_is_from": "the Materials Project"}, {"formula": "Zr2RhIr", "space_group": "Cmcm", "share_of_atoms": 0.5, "formation_energy_eV_per_atom": -0.946, "structure_is_from": "OQMD"}], "energy_above_that_mixture_meV_per_atom": 84}, "structure": {"cell": {"a": 4.614, "c": 13.333}, "sites": [["Zr", "8g", 0, 0.5, 0.1247], ["Rh", "2a", 0, 0, 0], ["Rh", "4e", 0, 0, 0.2415], ["Ir", "2b", 0, 0, 0.5]], "relaxed_in": "r²SCAN", "before_relaxation": {"source": "a calculated one from the Alexandria database", "space_group": "I4/mmm", "cell": {"a": 4.656, "c": 13.317}, "sites": [["Zr", "8g", 0, 0.5, 0.1247], ["Rh", "2a", 0, 0, 0], ["Rh", "4e", 0, 0, 0.2473], ["Ir", "2b", 0, 0, 0.5]]}}, "notes_on_the_results": {"notes": ["DFT reaches this structure both by itself and after a learned potential has taken the relaxation's first steps. No distortion of lower symmetry was looked for, except any that an order of spins or orbitals brings, so the crystal may be unstable against one.", "No lower state came from starting with parallel or opposed spins."]}, "run_times": {"relaxation_and_ground_state": ["The learned potential PET-MAD, first guess at the structure, which DFT may not use (8 atoms): 15 s on 4 vCPUs (AMD EPYC).", "r²SCAN single point, 12 runs: from 6 s (8 atoms, 75 k-points, spin-polarised) to 30 s (16 atoms, 128 k-points, spin-polarised, light settings) on 4 vCPUs (AMD EPYC), summing to 2.9 min.", "r²SCAN single point (16 atoms, 128 k-points, spin-polarised, light settings): 13 s on 16 vCPUs (AMD EPYC).", "r²SCAN relaxation, 2 runs (8 atoms): 7 s (100 k-points, 5 steps) and 18 s (256 k-points, 6 steps) on 4 vCPUs (AMD EPYC).", "r²SCAN relaxation (8 atoms, 800 k-points, 5 steps): 12 s on 16 vCPUs (AMD EPYC).", "r²SCAN single point with band energies (8 atoms, 288 k-points, bands at 153 k-points): 13 s on 4 vCPUs (AMD EPYC).", "r²SCAN single point with density of states (8 atoms, 147 k-points, 1,176-point k-mesh for the density of states): 12 s on 4 vCPUs (AMD EPYC).", "r²SCAN+SOC single point with density of states (8 atoms, 147 k-points, 1,176-point k-mesh for the density of states): 19 s on 16 vCPUs (AMD EPYC).", "Together these used 28 vCPU-minutes."]}}